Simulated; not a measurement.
{"formula": "Y2Pd5Ga4", "space_group": "Fmmm", "property": "relaxed structure and formation energy", "method": {"name": "r²SCAN", "program": "dft", "known_error": "On alloys and other crystals with few anions or none in our tests, it missed measured formation enthalpies by 0.05 eV per atom and volumes by 1.5% on average. Its competing phases and elements may have used any of our builds. Put on one zero, their energies agreed within 0.13 meV per atom in nine of ten, but about one magnetic run in fifty ended in another state."}, "notes": ["A learned potential took the relaxation's first steps, and DFT finished it. No distortion of lower symmetry was looked for, except any that an order of spins or orbitals brings, so the crystal may be unstable against one.", "The hull is built from a list of measured and predicted phases of these elements, in the same method. Most of those were relaxed by a learned potential and then loosely by DFT, which in a few left the potential's cell as it was.", "In our tests the cohesive energies of 22 transition metals missed by 0.4 eV per atom on average, and a compound carries its elements' errors in proportion.", "The states at the Fermi level are averaged over about 0.1 eV.", "A label such as Pd1 counts that element's sites, in the structure's order.", "The formation energy is relative to hcp Y (ferromagnetic in r²SCAN, unlike the real metal; the moments lower that metal by about 40 meV per Y atom), fcc Pd (ferromagnetic in r²SCAN, unlike the real metal; the moments lower that metal by about 10 meV per Pd atom) and α-Ga.", "Our list of phases has no other structure of this formula, so none was compared."], "values": {"formation_energy_eV_per_atom": -0.754, "energy_above_hull_meV_per_atom": 100, "cohesive_energy_eV_per_atom": 4.4, "band_gap_eV": 0.0, "states_at_fermi_level_per_eV_per_atom": 0.54, "unenhanced_sommerfeld_coefficient_mJ_per_K2_per_mol_of_atoms": 1.28, "density_g_per_cm3": 8.12, "volume_Å3_per_atom": 18.38, "magnetic_order": "none", "dimensions_of_bonding": 3, "is_polar": false, "nearest_neighbours_Å": {"Pd–Ga": 2.47, "Y–Ga": 3.16}, "neighbours": {"Y": "6 Ga (4 at 3.16 and 2 at 3.28 Å), 10 Pd (4 at 3.31, 4 at 3.38 and 2 at 3.42 Å) and 1 Y at 3.94 Å", "Pd1": "4 Ga at 2.47 Å, 4 Pd at 2.75 Å and 4 Y at 3.42 Å [icosahedron]", "Pd2": "4 Ga at 2.60 Å, 4 Pd (2 at 2.75 and 2 at 2.80 Å) and 4 Y at 3.38 Å", "Pd3": "4 Ga at 2.47 Å, 2 Pd at 2.80 Å and 4 Y at 3.31 Å", "Ga": "5 Pd (3 at 2.47 and 2 at 2.60 Å), 1 Ga at 2.91 Å and 3 Y (2 at 3.16 and 1 at 3.28 Å)"}, "lowest_mixture_of_other_formulas": [{"formula": "YPd3Ga2", "space_group": "P6_3/mmc", "share_of_atoms": 0.818, "formation_energy_eV_per_atom": -0.853, "structure_is_from": "Alexandria"}, {"formula": "YPdGa2", "space_group": "Cmcm", "share_of_atoms": 0.182, "formation_energy_eV_per_atom": -0.857, "structure_is_from": "the Materials Project"}], "energy_above_that_mixture_meV_per_atom": 100}, "structure": {"cell": {"a": 5.602, "b": 9.466, "c": 15.252}, "sites": [["Y", "8i", 0, 0, 0.3709], ["Pd", "4a", 0, 0, 0], ["Pd", "8e", 0.25, 0.25, 0], ["Pd", "8f", 0.25, 0.25, 0.25], ["Ga", "16m", 0, 0.1539, 0.1306]], "relaxed_in": "r²SCAN", "before_relaxation": {"source": "a calculated one from the Alexandria database", "space_group": "Fmmm", "cell": {"a": 5.637, "b": 9.4, "c": 15.63}, "sites": [["Y", "8i", 0, 0, 0.3725], ["Pd", "4a", 0, 0, 0], ["Pd", "8e", 0.25, 0.25, 0], ["Pd", "8f", 0.25, 0.25, 0.25], ["Ga", "16m", 0, 0.1554, 0.1303]]}}, "notes_on_the_results": {"notes": ["No lower state came from starting with parallel or opposed spins."]}, "run_times": {"relaxation_and_ground_state": ["The learned potential PET-MAD, first guess at the structure, which DFT may not use (11 atoms): 11 s on 4 vCPUs (AMD EPYC).", "r²SCAN single point, 9 runs (11 atoms): from 23 s (192 k-points, light settings) to 64 s (189 k-points, spin-polarised, light settings) on 4 vCPUs (Intel Xeon), summing to 6.0 min.", "r²SCAN single point, 4 runs (22 atoms, 96 k-points, spin-polarised, light settings): 11 to 35 s each on 16 vCPUs, summing to 88 s.", "r²SCAN relaxation, 2 runs (11 atoms): 7 s (192 k-points, 5 steps) and 24 s (448 k-points, 4 steps) on 16 vCPUs.", "r²SCAN single point with band energies (11 atoms, 245 k-points, bands at 188 k-points): 20 s on 16 vCPUs (Intel Xeon).", "Together these used 62 vCPU-minutes."]}}